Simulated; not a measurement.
{"formula": "RbCoAsCl6", "space_group": "C2", "property": "magnetic ground state among collinear orders", "method": {"name": "r²SCAN+U+rVV10 (U = 2.3 eV on Co)", "program": "dft", "known_error": "On oxides and halides with a U in our tests, it told rightly whether a magnet has a net moment or is an antiferromagnet in 158 of 184, missed measured ordered moments by 0.3 μB on average, and gave an order to 10 of 11 that really have none. Its competing phases and elements may have used any of our builds. Put on one zero, their energies agreed within 0.13 meV per atom in nine of ten, but about one magnetic run in fifty ended in another state."}, "notes": ["The moments are spins alone, and a site's is that within a sphere whose radius is about 0.4 of its atom's shortest bond.", "A label such as Cl3 counts that element's sites, in the structure's order.", "The crystal's structure is within 0.1 Å of space group P312.", "In our tests on five chlorides and bromides, the gap in r²SCAN with a U was up to 1.5 eV too narrow.", "With a U, an order of the d orbitals can distort a crystal far more than it really does."], "caution": "Some of these results are doubtful; see the notes after them.", "values": {"magnetic_order": "ferromagnetic", "kind_of_order_is_decided_in_this_method": false, "net_moment_μB_per_formula_unit": 3.0, "magnetisation_T": 0.14, "site_moments_μB": {"Co": 2.68, "Cl3": 0.03, "Cl1": 0.03, "Cl2": 0.04}, "list_of_orders": [{"order": "spins opposed in all of the Co–Co pairs at 6.38 Å, half at 6.40 Å and all at 7.26 Å", "energy_meV_per_magnetic_atom": -0.1}, {"order": "spins opposed in all of the Co–Co pairs at 6.38 Å, half at 6.40 Å and none at 7.26 Å", "energy_meV_per_magnetic_atom": -0.1}, {"order": "spins opposed in none of the Co–Co pairs at 6.38 Å, none at 6.40 Å and all at 7.26 Å", "energy_meV_per_magnetic_atom": 0.0}, {"order": "parallel spins", "energy_meV_per_magnetic_atom": 0}]}, "structure": {"cell": {"a": 6.376, "b": 11.092, "c": 7.264, "beta": 90.11}, "sites": [["Rb", "2a", 0, 0, 0], ["Co", "2b", 0, 0.667, 0.5], ["As", "2b", 0, 0.3338, 0.5], ["Cl", "4c", 0.1275, 0.5031, 0.6973], ["Cl", "4c", 0.178, 0.8152, 0.6944], ["Cl", "4c", 0.1882, 0.1824, 0.6956]], "relaxed_in": "r²SCAN+U+rVV10 (U = 2.3 eV on Co)", "starting_structure": "a calculated one from the Alexandria database"}, "ground_state": {"method": "r²SCAN+U+rVV10", "program": "dft", "energy_above_hull_meV_per_atom": 70}, "notes_on_the_results": {"notes": ["By their coarse meshes of k-points, the list's energies can be several meV off.", "The lowest orders that were compared lie within 1 meV per magnetic atom of each other, so in this method the crystal would order only below about 10 K, if at all, unless other pairs of spins couple more strongly.", "The crystal's relaxation began in space group P312 with 9 atoms in the primitive cell, and didn't keep that symmetry.", "The magnetic order is undecided, since the lowest states are too close to rank with confidence. One of them has opposed spins and no net moment, and the values are for another.", "No state is clearly lower than this one, of those found from seven collinear starts. The list's distances and energies, per Co, are from rougher runs with fewer k-points, on the structure relaxed from parallel spins. With the full k-points, and relaxed only where that promised a gain, the best other state lies 0.1 meV per Co lower. That is so slight that parallel spins are shown by convention. The gap depends on the order: in r²SCAN+U+rVV10 and on the same k-points, another state, with opposed spins and no net moment, has a gap that is 0.07 eV wider. The list leaves out further states, from +0.1 up.", "The electrons with a U may settle in several states, and this is the lowest that a search found in this cell. The orbitals with a U have less symmetry than the starting structure, and the atoms were free to follow. A run that starts from free atoms' orbitals, with high parallel spins, ends instead in a metal. That lies 98 meV per atom above the lowest state that a search of the orbitals finds, with both on a starting guess that a learned potential had relaxed and DFT hadn't."]}}